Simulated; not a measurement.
{"fragment": "SiCl", "formula": "SiCl", "covered_by": "Si*, 18 in the cell, or 16.1 a nm²", "face": "CoSi₂(111)", "about": "Part of a network of reactions for the thermal atomic layer deposition of CoSi2 on itself. The slab was cut from the crystal at rev-vdW-DF2's lattice (a = 5.349 Å), and is 10.7 Å thick, with its lowest 50% of atoms held and Si outermost. In rev-vdW-DF2 it had the lowest surface energy of 18 endings of 9 low-index faces that aren't polar, each in its smallest cell, at chemical potentials midway between those of the film's equilibria with its two neighbouring solids. In rev-vdW-DF2's tests of this slab with Cl, CO and an adatom, a finer k-mesh than the energies' moved an energy of adsorption by up to 0.02 eV (1.6%), a wider cell (where the site was the same) by 0.01 eV (1.2%), and more held layers by 0.09 eV (7.5%), where the percentages are of those energies' mean size.", "method": "Plane-wave PAW DFT in our DFT code. rev-vdW-DF2 made the structures and vibrations, from starts that learned potentials proposed, and r²SCAN+rVV10, optB88-vdW and RPBE are single points on those structures. optB88-vdW is close kin to rev-vdW-DF2, so their agreement shows little. RPBE has no dispersion, so it binds large fragments too weakly, to the slab and to each other. A star marks what is adsorbed. Energies are electronic, with no zero-point energy unless they say so. PET-MAD ran with D3 dispersion. The slab is Co36Si72, with its lowest 54 atoms held, in a cell of 1.12 nm² by 30 Å, with a dipole correction. Its k-mesh is 2×2 shifted for structures and 3×3 shifted for energies, which are extrapolated from a Gaussian smearing of 0.2 eV. Each energy had a search for lower electronic states. rev-vdW-DF2's also tested for a magnet, and the other methods have spin only where it found one. In a bond or a structure the slab's atoms are marked (s) and the layer's (l), and z is from the slab's highest atom under the layer alone. Atoms count as bonded within 1.22 times the sum of their covalent radii plus 0.1 Å, and hollows of different stacking aren't told apart. Wavenumbers are with the slab held still, so by the reduced mass the stretch of a bond to one of its atoms is too low, by up to about half where that atom is much the lighter. The layer is held still too, so the stretch of a heavy atom's bond to one of its light atoms can be several times too low. The layer serves as the surface. Its atoms stay near their places in the lowest arrangement found in which all touch the slab, and none of the slab's moves by over about 1.8 Å. Each energy is taken against that layer alone. Whatever the equation names is added to the whole layer. Whether such a layer would form, or last at a process's temperature, isn't tested here.", "the_layer_alone_in_rev-vdW-DF2": {"copies_by_their_bonds": {"Si to 1 Si": 9, "Si to 1 Co and 3 Si": 9}, "contacts_of_bonding_length_between_copies": {"Si–Si": 27}}, "known_errors": ["Against 9 binding energies of H, O and small molecules on Ru, Rh and Ir, derived from measurements, the mean absolute error was 0.33 eV (29% of the mean size) in rev-vdW-DF2, 0.49 (43%) in r²SCAN+rVV10, 0.33 (29%) in optB88-vdW and 0.29 (25%) in RPBE. In rev-vdW-DF2, all of them were too strong. RPBE's error is mostly that of NH₃ and two alkanes, which it binds too weakly or not at all. In rev-vdW-DF2, 7 differences between them of over 0.2 eV (0.61 on average) were 25% off, and 100% had the right sign. So rev-vdW-DF2 missed our pass mark (0.2 eV and 25%, with differences under 50% off and 85% right in sign). Trends between faces are barely tested. No measured case had a halogen, a precursor or a large ligand, or was on Mo or a compound.", "That check is of clean faces. Among spectators only two values were checked, water's binding among O on Ru and CO's barrier to burning among O on Rh (with 0.44 of a layer, against the measured 0.5), and the mean absolute error was 0.18 eV (20% of the mean size) in rev-vdW-DF2, 0.33 (37%) in r²SCAN+rVV10, 0.18 (21%) in optB88-vdW and 0.27 (30%) in RPBE. These are too few for a pass.", "A lower arrangement may exist. A fragment that is no step's reactant has seldom had such a start.", "Of 161 random states and tops on covered faces, a search twice as long from another seed found one lower by over 0.1 eV for 29 (18%), by 1.12 eV at most, and only a higher one for 25. It found one for 1 of the 2 that had none.", "In 14 random cases with no spin in the narrower cells, VASP's r²SCAN+rVV10 gave the saddles' heights over their two ends within 0.008 eV of this program's on average (1.0% of their mean size), and 0.04 eV at worst."], "search": "The learned potential PET-MAD relaxed 40 starts, and then 16 changes to the lowest. Another learned potential relaxed the lowest again, with more starts. DFT relaxed 2 of the proposed structures.", "reaction": "SiH4(g) + HCl(g) → SiCl* + 2.5 H2(g)", "its_energy_eV": {"covered": {"rev-vdW-DF2": -0.84, "r²SCAN+rVV10": -1.0, "optB88-vdW": -0.78, "RPBE": -0.53, "range": "0.47 eV, 60% of their mean size (0.22 eV without RPBE)", "signs": "agree"}, "clean": {"rev-vdW-DF2": -1.47, "r²SCAN+rVV10": -1.78, "optB88-vdW": -1.28, "RPBE": -1.19}}, "rise_from_the_clean_face_eV": {"rev-vdW-DF2": 0.63, "r²SCAN+rVV10": 0.79, "optB88-vdW": 0.5, "RPBE": 0.66, "range": "0.29 eV, 45% of their mean size (0.29 eV without RPBE)", "signs": "agree"}, "in_rev-vdW-DF2": {"bonded": "Si to 4 Si", "bonded_on_the_clean_face": "Si to 3 Co and 4 Si", "bonds_to_the_slab_Å": {"Si1–Si(l)": [2.46, 2.46, 2.46, 2.65]}, "own_bonds_Å": {"Si1–Cl2": 2.08}, "bader_charge_e": 0.06, "bader_charges_e": {"Si1": 0.78, "Cl2": -0.72}, "work_function_eV": {"the_layer_alone": 5.13, "with_it": 5.0}, "wavenumbers_cm-1": "54 55 159 250 252 515", "structure_Å": "Si1 0.00 0.00 3.90; Cl2 0.00 0.00 5.98; Si(l) 1.78 -1.03 2.55; Si(l) -1.78 -1.03 2.55; Si(l) 0.00 2.06 2.55; Si(l) 0.00 0.00 1.25"}, "run_times": ["a search for a fragment's layers with the learned potential PET-MAD (134 atoms): 4,875 s on 16 vCPUs (AMD EPYC).", "anneals by molecular dynamics, and relaxations with a learned potential, and not DFT (126 atoms): 145 s on one shared H100.", "relaxations with a learned potential, and not DFT, 2 runs (126 to 128 atoms): 2 to 9 s each on one shared H100.", "rev-vdW-DF2 relaxation of a slab in our DFT code, 5 runs (126 to 128 atoms): 55 to 173 s each on 16 vCPUs (AMD EPYC, Intel Xeon).", "rev-vdW-DF2 single point on a slab in our DFT code, with a search for lower electronic states, 5 runs (126 to 128 atoms): 33 to 623 s each on 16 vCPUs (AMD EPYC, Intel Xeon).", "a search for a fragment's poses with the learned potential PET-MAD (128 atoms): 216 s on 16 vCPUs (AMD EPYC).", "r²SCAN+rVV10 single point on a slab in our DFT code, with a search for lower electronic states, 2 runs (126 to 128 atoms): 171 to 220 s each on 16 vCPUs (AMD EPYC).", "optB88-vdW single point on a slab in our DFT code, with a search for lower electronic states, 2 runs (126 to 128 atoms): 64 to 131 s each on 16 vCPUs (AMD EPYC, Intel Xeon).", "RPBE single point on a slab in our DFT code, with a search for lower electronic states, 2 runs (126 to 128 atoms): 60 to 68 s each on 16 vCPUs (AMD EPYC, Intel Xeon).", "rev-vdW-DF2 force constants of an adsorbate by finite differences in our DFT code (128 atoms): 371 s on 16 vCPUs (Intel Xeon)."]}